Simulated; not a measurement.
{"formula": "LaN2", "space_group": "C2/c", "property": "orbital make-up of the electronic states", "method": {"name": "r²SCAN, with Löwdin's projections of the states", "program": "our DFT code", "known_error": "In our tests on 61 crystals, our DFT code and VASP agreed within 0.05 eV on a centre and 1 point on a share nine times in ten, but another choice of orbitals often changes a share by 10 to 60% of itself, and typically moves a centre by 0.1 eV, or by 0.3 for an early metal's d and 0.7 for a metal's p."}, "notes": ["Our DFT code projects the states on free atoms' orbitals, made orthogonal by Löwdin's method, and our own script averages over energy, so counts and shares are approximate.", "A shell's centre is the mean energy of the middle 80% of its filled states, over all its element's atoms, and its marks are the means around their 10% and 90% points. Its count includes its share of the bonds, so a formally empty shell has one too.", "What a shell has below the lowest energy that is counted, as in the 2s bands of N, O and F, is left out, so its count can be short.", "Energies are from the Fermi level, and states are counted down to −12 eV. A shell may have gaps between its marks, so its centre is a mean and needn't be a level. Weight in a distant band can pull a mark far out, and the centre too.", "Densities of states are of both spins, and are converged to about 5%, except beside narrow peaks and in dips. Those at the Fermi level are averaged over about 0.1 eV, so beside a steep edge they take in its tail.", "The rest of the states lies in shells that aren't named, such as most elements' outer s, or in no orbital, as between the atoms. Most metals' empty p shells aren't projected on, so their neighbours' counts and shares take in part of that weight.", "The d shell of La is wide enough to take in part of the neighbours' states, so its weight in the filled states and at the Fermi level can be too high.", "The f shell of La is empty in the free atom, so its count is mixed in from other states, and its weight in the filled states and at the Fermi level depends much on the projection."], "structure": {"cell": {"a": 6.725, "b": 4.124, "c": 6.52, "beta": 103.57}, "sites": [["La", "4e", 0, 0.2091, 0.25], ["N", "8f", 0.1989, 0.3682, 0.9475]], "relaxed_in": "r²SCAN", "starting_structure": "a calculated one, made by putting other elements into a structure from the Materials Project or the Crystallography Open Database and relaxing it with the learned potential PET-OMat"}, "values": {"filled_shells": {"La 5d": {"electrons_per_atom": 1.6, "centre_eV": -4.01, "lower_mark_eV": -9.4, "upper_mark_eV": -0.8}, "La 4f": {"electrons_per_atom": 0.3, "centre_eV": -2.08, "lower_mark_eV": -7.4, "upper_mark_eV": -0.2}, "N 2p": {"electrons_per_atom": 3.4, "centre_eV": -5.32, "lower_mark_eV": -7.9, "upper_mark_eV": -0.8}}, "states_at_the_fermi_level_per_eV_per_atom": 0.5, "mean_states_per_eV_per_atom_in_ranges_from_the_fermi_level": {"−1.5 to 0 eV": 0.4, "−0.3 to 0 eV": 0.49, "0 to 0.3 eV": 0.53, "0 to 1.5 eV": 0.25}, "shares_at_the_fermi_level_percent": {"N 2p": 74, "La 4f": 13, "La 5d": 9, "the rest": 3}, "states_at_the_fermi_level_per_eV_per_atom_of_its_element": {"La 5d": 0.14, "La 4f": 0.2, "N 2p": 0.55}}, "ground_state": {"method": "r²SCAN", "program": "our DFT code", "energy_above_hull_meV_per_atom": 0, "magnetic_order": "none"}, "notes_on_the_results": {"notes": ["Within 1.5 eV of the Fermi level the density of states, per eV and atom and averaged over about 0.1 eV, is highest (0.58) at +0.25 eV. It stays above half of that from −2.28 to +0.47 eV, which reaches beyond those 1.5 eV. Within 1.5 eV of the Fermi level it is lowest (0.10) at +1.30 eV."]}, "run_times": {"this_property": ["Our DFT code, r²SCAN single point with density of states (6 atoms, 600 k-points, 3,971-point k-mesh for the density of states): 17 s on 16 vCPUs (AMD EPYC)."]}}